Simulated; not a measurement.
{"formula": "CrN", "space_group": "Fm-3m", "property": "the electronic and static permittivities, Born charges and optical vibrations at Γ", "method": {"name": "a repeat of the dielectric response, starting from the crystal as relaxed in r²SCAN", "program": "VASP 6.6.1; our DFT code", "the_first_calculation_was_run_in": "PBEsol+U", "as_run": ["The electronic permittivity wasn't repeated. In PBEsol+U the least direct gap is only 0.67 eV, and under 1 eV VASP's response needs more k-points than we give it time for. The ions' part of the permittivity wasn't repeated."], "the_first_calculation_in_general": "Perturbation theory gives the electronic permittivity and Born charges, without dispersion corrections. Where it can't take the ground state's functional, the crystal is relaxed in another. Harmonic vibrations give the ions' part. Against measurements, r²SCAN's electronic permittivity was typically 5% off (HSE06's 2%), at worst 31% high or 66% low, and the top frequency 3%. Across 120 crystals, r²SCAN's static permittivity was typically 4% off below 20, and 21% above. Our DFT code gives the electrons' response and force constants. A repeat uses VASP. Our own scripts take slopes where VASP gives only forces or Berry phases, impose symmetry and sum rules, find the modes, and apply Gonze and Lee's formulas."}, "caution": "Some of these results are doubtful; see the notes after them.", "values": {"lowest_optical_vibration_at_Γ_in_cm⁻¹": 435, "highest_vibration_at_Γ_without_the_longitudinal_shift_in_cm⁻¹": 435}, "structure": {"cell": {"a": 4.142}, "sites": [["Cr", "4a", 0, 0, 0], ["N", "4b", 0.5, 0.5, 0.5]], "relaxed_in": "r²SCAN", "starting_structure": "a measured one from the Crystallography Open Database"}, "notes_on_the_results": {"notes": ["The electronic permittivity wasn't repeated. In PBEsol+U the least direct gap is only 0.67 eV, and under 1 eV VASP's response needs more k-points than we give it time for. The ions' part of the permittivity wasn't repeated.", "The Born charges weren't repeated either, so only the lowest and highest transverse frequencies count as repeated.", "VASP calculated the vibrations at Γ from displacements in PBEsol+U, for the crystal as our DFT code relaxed it, in its magnetic order and averaged over that order's domains.", "Optical vibrations at Γ in cm⁻¹: 435 (×3). Its kinetic energy is 79% N and 21% Cr. In a polar crystal these are the transverse frequencies."]}, "run_times": {"this_calculation": ["Our DFT code, PBEsol+U DFPT Γ-point phonons with their ground state (8 atoms, 540 k-points, spin-polarised): 58 s on 16 vCPUs (AMD EPYC)."]}}